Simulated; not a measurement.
{"formula": "MgIn2Se4", "space_group": "P-1", "property": "band gap", "method": {"name": "HSE06, without phonons or spin–orbit coupling, but for the values that name the coupling", "program": "dft", "known_error": "In our tests on 150 semiconductors to which it gave 1 to 4 eV, HSE06 missed the measured gap by 0.3 eV on average, and was up to about 1 eV too narrow in ionic ones."}, "notes": ["HSE06's band edges were sought on its k-mesh, at points where the ground state's bands lie at or near their edges, and where its own levels pointed to a narrower gap. So a place that symmetry doesn't fix is usually taken from those bands, and is only rough.", "Coordinates of k are in the reciprocal axes of the conventional cell."], "structure": {"cell": {"a": 7.057, "b": 8.151, "c": 13.489, "alpha": 81.2, "beta": 84.95, "gamma": 89.98}, "sites": [["Mg", "2i", 0.1322, 0.1986, 0.2014], ["Mg", "2i", 0.2491, 0.374, 0.499], ["In", "2i", 0.1393, 0.6992, 0.2029], ["In", "2i", 0.2393, 0.8762, 0.5002], ["In", "2i", 0.3706, 0.0465, 0.7993], ["In", "2i", 0.3702, 0.5559, 0.7954], ["Se", "2i", 0.0991, 0.6473, 0.395], ["Se", "2i", 0.1057, 0.1551, 0.3922], ["Se", "2i", 0.1842, 0.779, 0.8811], ["Se", "2i", 0.1861, 0.2811, 0.8799], ["Se", "2i", 0.3109, 0.9724, 0.1181], ["Se", "2i", 0.3127, 0.4677, 0.1198], ["Se", "2i", 0.3987, 0.598, 0.603], ["Se", "2i", 0.401, 0.1011, 0.6057]], "relaxed_in": "r²SCAN+rVV10", "starting_structure": "a calculated one from the Alexandria database"}, "values": {"band_gap_eV": 1.83, "gap_type": "indirect", "valence_top_at": "near k = (−0.17, 0.33, 0.33)", "conduction_bottom_at": "Γ", "least_direct_gap_eV": 1.98, "least_direct_gap_at": "Γ", "band_gap_with_spin_orbit_eV": 1.8}, "ground_state": {"method": "r²SCAN+rVV10", "program": "dft", "energy_above_hull_meV_per_atom": 0, "band_gap_eV": 1.42, "magnetic_order": "none"}, "notes_on_the_results": {"notes": ["The gap with spin–orbit coupling is HSE06's, less the 0.03 eV that the coupling takes from the gap in r²SCAN on this structure."]}, "run_times": {"this_property": ["HSE06 single point with band energies (28 atoms, 12 k-points, bands at 9 k-points): 88 s on 32 vCPUs (Intel Xeon).", "r²SCAN single point, 2 runs (28 atoms): 15 s (18 k-points) and 25 s (60 k-points) on 16 vCPUs.", "r²SCAN single point with band energies, 3 runs (28 atoms, 18 k-points): from 22 s (bands at 30 k-points) to 89 s (bands at 65 k-points) on 16 vCPUs, summing to 2.4 min.", "r²SCAN+SOC single point with band energies (28 atoms, 18 k-points, with a search for the band edges over many further k-points): 2.0 min on 16 vCPUs (Intel Xeon).", "Together these used 2.1 vCPU-hours.", "Of these, the runs added for a study of the band edges with spin–orbit coupling (methods run: r²SCAN, r²SCAN+SOC) used 82 vCPU-minutes.", "A calculation may also rest on runs that weren't added for it."]}}